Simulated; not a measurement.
{"formula": "Ca2InBi5", "space_group": "Cmmm", "property": "Bader charges", "method": {"name": "r²SCAN+rVV10, with Bader's analysis of the density", "program": "our DFT code", "known_error": "In our tests on over 100 crystals, our DFT code's and VASP's mean charges of an element differed by 0.01 e in the median, and by about 0.3 e at most, in perchlorates, where our DFT code's match a calculation with all the electrons."}, "notes": ["Sites are numbered by element in the order of the structure's list, and are given only where an element's atoms differ by 0.05 e or more.", "A Bader charge is not an oxidation state: in a salt it's usually smaller, and in an alloy it also counts how the atoms share the space.", "Our own script averages the atoms' charges, and gives any maximum of the density on a bond between two like atoms of a non-metal or metalloid to those atoms.", "Electrons between the atoms, as in an electride, count as an atom's unless the density has a maximum there.", "The values leave out spin–orbit coupling."], "values": {"mean_charges_e": {"Ca": 1.36, "In": -0.03, "Bi": -0.54}, "charges_of_unlike_sites_e": {"Bi1": -0.41, "Bi2": -0.6, "Bi3": -0.54}, "mean_basin_volumes_Å3": {"Ca": 15.2, "In": 27.9, "Bi": 35.4}}, "structure": {"cell": {"a": 10.222, "b": 9.231, "c": 4.987}, "sites": [["Ca", "4g", 0.2377, 0, 0], ["In", "2c", 0.5, 0, 0.5], ["Bi", "2d", 0, 0, 0.5], ["Bi", "4f", 0.25, 0.25, 0.5], ["Bi", "4i", 0, 0.2657, 0]], "relaxed_in": "r²SCAN+rVV10", "starting_structure": "a calculated one from the Alexandria database"}, "ground_state": {"method": "r²SCAN+rVV10", "program": "our DFT code", "energy_above_hull_meV_per_atom": 83, "magnetic_order": "none"}, "run_times": {"this_property": ["Our DFT code, r²SCAN+rVV10 single point with Bader charges (8 atoms, 360 k-points): 55 s on 4 vCPUs (Intel Xeon)."]}}